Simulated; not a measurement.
{"formula": "LaVO2(IO3)4·H2O", "space_group": "P2_1", "property": "refractive index and optical absorption", "method": {"name": "r²SCAN by independent particles, moved to HSE06's gap, without excitons, local fields, phonons or spin–orbit coupling", "program": "dft", "known_error": "In our tests on 54 crystals with direct gaps over 1.2 eV, it missed the refractive index measured below the gap by 3% on average, while Abbe numbers were about a quarter too high, and absorption near the edge was often only half the measured."}, "notes": ["If p, d or f levels of I form a band edge, spin–orbit coupling mixes them, which can brighten a weak or forbidden transition, though not one that parity forbids. r²SCAN misplaces the f levels of La, so the transitions from or to them are unreliable.", "The onsets share the error of HSE06's gap. In our tests on 35 oxides of early transition metals to which it gave over 4 eV, HSE06's gap was always wider than the measured one, mostly an edge of absorption, by 1.0 eV on average.", "Coordinates of k are in the reciprocal axes of the conventional cell.", "The remaining notes are on the crystal's structure and ground state.", "A real form can lie above another if it is made at high pressure or temperature. DFT can also misrank two forms, as r²SCAN puts rutile above anatase, and hcp Co above bcc.", "In our tests on thirteen oxides of pentavalent V, the gap in r²SCAN was from 13% narrower than the measured one to 30% wider, and more often wider."], "caution": "The crystal's structure or ground state is in some doubt; see the notes after the results.", "values": {"refractive_index_at_long_wavelengths": 1.99, "electronic_permittivity": 3.97, "refractive_index_at_589_nm": 2.05, "refractive_index_at_589_nm_by_polarisation": {"nearly perpendicular to the ab plane": 2.01, "along b": 2.05, "at 8° from a": 2.08}, "birefringence_at_long_wavelengths": 0.053, "birefringence_at_589_nm": 0.062, "abbe_number": 26, "onset_of_direct_absorption_at_1_per_μm_eV": 4.35, "onset_above_band_gap_eV": 0.05, "onset_of_direct_absorption_at_10_per_μm_eV": 4.77, "direct_absorption_at_589_nm_per_μm": 0, "efficiency_of_an_ideal_solar_cell_0.5_μm_thick_by_direct_absorption_percent": 0.0}, "structure": {"cell": {"a": 7.294, "b": 13.856, "c": 7.17, "beta": 116.47}, "sites": [["La", "2a", 0.0759, 0.0057, 0.3894], ["V", "2a", 0.4189, 0.6667, 0.1998], ["H", "2a", 0.2842, 0.287, 0.4661], ["H", "2a", 0.1789, 0.227, 0.2561], ["I", "2a", 0.1503, 0.1449, 0.8948], ["I", "2a", 0.2553, 0.747, 0.6775], ["I", "2a", 0.2539, 0.4394, 0.1655], ["I", "2a", 0.4751, 0.9115, 0.1947], ["O", "2a", 0.0394, 0.398, 0.9328], ["O", "2a", 0.0453, 0.6623, 0.5593], ["O", "2a", 0.1068, 0.8527, 0.5598], ["O", "2a", 0.0823, 0.0283, 0.7697], ["O", "2a", 0.2505, 0.2874, 0.3174], ["O", "2a", 0.2469, 0.7533, 0.9284], ["O", "2a", 0.2614, 0.5579, 0.0399], ["O", "2a", 0.1454, 0.1147, 0.138], ["O", "2a", 0.2647, 0.6985, 0.2989], ["O", "2a", 0.2838, 0.4721, 0.6724], ["O", "2a", 0.3913, 0.9253, 0.3961], ["O", "2a", 0.3931, 0.1062, 0.6143], ["O", "2a", 0.4133, 0.2886, 0.7315], ["O", "2a", 0.4282, 0.1381, 0.0021], ["O", "2a", 0.4592, 0.3847, 0.1257]], "relaxed_in": "r²SCAN", "starting_structure": "a measured one from the Crystallography Open Database"}, "ground_state": {"method": "r²SCAN", "program": "dft", "energy_above_hull_meV_per_atom": 11, "magnetic_order": "none"}, "notes_on_the_results": {"notes": ["Every transition is moved up by 1.20 eV, which makes the least direct gap 4.33 eV, as in HSE06. The band gap in HSE06 is 4.30 eV, and without phonons nothing is absorbed between the two.", "The transition across r²SCAN's least direct gap, at the zone-boundary point k = (0.5, 0, −0.5), is weak: its Kane energy 2|p|²/m is 0.07 eV, as a mean over polarisations. That is summed over the 2 transitions within about 0.03 eV of the lowest. The first transition at that point whose mean Kane energy is 1 eV or more lies 1.33 eV higher.", "The polarisations' onsets lie close together: their spread, from where one reaches 1 per μm to where all do, is 0.07 eV.", "Up to 11 eV, the mean ε₂, smoothed by 0.1 eV, has peaks of 2.7 at 5.2 eV and 5.0 at 6.7 eV.", "The remaining notes are on the crystal's structure and ground state.", "The crystal's relaxation moved far from the starting structure.", "The crystal lies 11 meV per atom above another structure of this formula, one from the Materials Project in space group P2_1 too but with its atoms arranged differently."]}, "run_times": {"this_property": ["HSE06 single point with band energies (46 atoms, 10 k-points, bands at 6 k-points): 62 s on 32 vCPUs (Intel Xeon).", "r²SCAN single point with independent-particle optics (46 atoms, 28 k-points, 356 bands, k·p interpolation between the k-points): 74 s on 16 vCPUs (AMD EPYC).", "r²SCAN single point with independent-particle optics (46 atoms, 28 k-points, 1 k-point for the optics, 106 empty bands): 39 s on 16 vCPUs (AMD EPYC).", "Together these used 63 vCPU-minutes."]}}